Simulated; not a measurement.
{"material": "amorphous Mg₀.₆Sr₀.₄O₀.₆₁N₀.₂₆ on GaN", "family": "amorphous insulators on GaN and silicon carbide", "design": {"channel": "GaN", "host": "Mg", "guest": "Sr", "share": 0.4, "nitrogen": 0.3}, "what": "band alignment of amorphous Mg₀.₆Sr₀.₄O₀.₆₁N₀.₂₆ on GaN(0001)", "method": "The line-up is the mean of 10 stacks in r²SCAN, and the insulator's edges are the median of 6 vibrating cells in dielectric-dependent PBE0. All were quenched with the learned potential PET-MAD. The channel's edges are HSE06's, with spin–orbit coupling. The code is our DFT code, but for the channel's lattice and spin–orbit shift and the permittivity, which are VASP's. The interfaces are abrupt, with no interlayer. A stack has a gap if r²SCAN gives it over 0.3 eV at its one k-point. The others are averaged in, and the barriers are unsound if they are the majority. The optical permittivity is from r²SCAN in VASP.", "check_against_measurements": {"summary": "Barriers for holes were compared with 18 photoemission values from three groups, mostly of simple oxides on GaN. A change of insulator within one group's values was 0.63 eV off, against 1.03 eV for predicting no change, but among the metal oxides alone it was hardly better than predicting no change. Barriers for electrons failed the same check (1.6 eV off, no better than no change), and oxynitrides, the interface's own dipole and the other properties are unchecked.", "properties": {"barrier for holes": {"bar": "missed, with an error in a change of 0.63 eV, where 0.5 was allowed and predicting no change gives 1.03", "least_change_taken_as_resolved": "0.65 eV"}}, "failed": {"barrier for electrons": "an error in a change of 1.63 eV, against a bar of 0.50 and 1.60 for predicting no change"}}, "known_limit": "Against 12 measured cases on GaN and SiC, ten of this method's conduction edges were within about 0.8 eV, as often high as low. MgO's was about 3 eV too low, and that of an oxide of Al and Ti 1.5 eV too high. So a change in the barrier for electrons between insulators was no better than predicting none.", "caveats": ["By our own rule, a cell is partly crystallised if its cations' strongest Bragg peak is over half a perfect crystal's. Glassy ones have 0.15 to 0.4 of it, and some lie between.", "The hybrid's gaps of these glasses can miss those of real films by about 2 eV either way. Silica's is 9.9 eV against a measured 8.9 (Afanas'ev and Stesmans, 2000), and MgO's barriers on GaN are 2.3 eV for holes and 0.1 for electrons, against a measured 1.2 and 2.8 (Supardan and colleagues, 2019)."], "why_null": "On GaN, this method put the conduction edge about 3 eV too low for MgO, and 1.5 eV too high for an oxide of Al and Ti, so it gives no barrier for electrons for insulators like those.", "against_photoemission": "This very pair wasn't compared. In the check's MgO on GaN, the insulator's conduction edge over the channel's valence edge is 2.91 eV below one group's measured value, and the barrier for holes is 1.12 eV above one group's measured value. Nitrogen moves the valence edge, and this design may miss by another amount.", "percent_of_stacks_with_a_gap": 60.0, "channel_gap_ev": 3.154, "values": {"electron_barrier_ev": null, "hole_barrier_ev": -0.791, "insulator_gap_ev": 2.416, "density_g_cm3": 3.533, "optical_permittivity": 4.024}, "standard_errors_of_sampling": {"electron_barrier_ev": null, "hole_barrier_ev": 0.123, "insulator_gap_ev": 0.086, "density_g_cm3": 0.034, "optical_permittivity": 0.02}, "partly_crystallised_but_counted_with_the_rest": {"stacks": "0 of 10", "cells_of_the_glass": "0 of 6"}, "definitions": "The barrier for holes is the channel's valence edge less the insulator's, and that for electrons is the insulator's conduction edge less the channel's. By our own rule, the glass's valence edge passes over one filled level for every 20 anions, which in oxides usually puts it 0.2 to 0.7 eV under the highest, and with nitrogen can put it further. Its conduction edge passes over up to as many empty levels that are spread over fewer than ten atoms.", "run_times": ["r²SCAN and HSE06 on the channel's crystal in our DFT code (4 atoms): 11 s on 16 vCPUs (Intel Xeon).", "melt, quench and vibrations of the glass with PET-MAD, 6 runs (121 atoms): 2,590 to 3,122 s each on 4 vCPUs (AMD EPYC).", "r²SCAN relaxation of the glass in our DFT code, 6 runs (121 atoms): 208 to 707 s each on 16 vCPUs (Intel Xeon).", "levels of the glass in our DFT code, once with HSE06 and twice with dielectric-dependent PBE0, 6 runs (121 atoms): 624 to 1,468 s each on 16 vCPUs (Intel Xeon).", "melt and quench of the insulator on the channel with PET-MAD, 10 runs (303 atoms): 765 to 2,216 s each on 16 vCPUs (AMD EPYC, Intel Xeon).", "r²SCAN relaxation of the stack in our DFT code, 10 runs (393 atoms): 577 to 1,870 s each on 16 vCPUs (Intel Xeon)."]}